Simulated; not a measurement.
{"formula": "HgCd3Te4", "space_group": "P-4m2", "property": "point defect", "of": {"defect": "Cd on Hg's site"}, "method": {"name": "HSE06 supercell at one k-point, with the atoms held where r²SCAN+rVV10 left them after a search in PBEsol, and corrected for its size", "program": "VASP 6.6.1, with our DFT code for the band gap and the permittivities, and pydefect 0.10.1 for the correction", "known_error": "This sort of defect wasn't checked systematically, but donors' levels deeper than 0.1 eV were 0.3 eV from measured ones on average, and anion vacancies' 0.5 eV."}, "notes": ["Charges from +2 to −2 were calculated, in a supercell of 48 atoms whose images lie 10.3 Å apart. There, at one mean-value k-point, away from Γ, VASP relaxed 15 defect structures with PBEsol, and then, with r²SCAN+rVV10, the best at each charge that the defect held. A relaxation stops, often at its first step in the second functional, once it is predicted to gain under 4 meV more in the first or 8 meV in the second, and that gain is counted. One that runs out of steps may have up to 50 meV left. The size correction (after Kumagai and Oba) uses a static permittivity of 12.3 to 13.4 by axis.", "An electron that might trap itself beside it wasn't sought. Only the nearest neighbours are listed, so longer bonds may be left out.", "The remaining notes are on the crystal's structure and ground state.", "The ground state's two gaps alone don't show whether spin–orbit coupling has inverted the bands.", "Without spin–orbit coupling, a narrow gap in r²SCAN+rVV10 of a compound of Sb, Te, Hg or Tl can be too wide as well as too narrow.", "With spin–orbit coupling a gap in r²SCAN+rVV10 is usually too narrow, unless the bands are inverted, so it needn't be nearer the real one than the gap without."], "structure": {"cell": {"a": 4.611, "c": 13.03}, "sites": [["Hg", "1a", 0, 0, 0], ["Cd", "1d", 0, 0, 0.5], ["Cd", "2f", 0.5, 0.5, 0.2501], ["Te", "2g", 0, 0.5, 0.1256], ["Te", "2g", 0, 0.5, 0.625]], "relaxed_in": "r²SCAN+rVV10", "starting_structure": "a calculated one from the Alexandria database"}, "values": {"host_band_gap_eV": 1.11, "stable_charges": [0], "transition_levels": []}, "ground_state": {"method": "r²SCAN+rVV10", "program": "our DFT code", "energy_above_hull_meV_per_atom": 3, "magnetic_order": "none"}, "notes_on_the_results": {"notes": ["VASP then ran HSE06 on one of the defect's structures and on the perfect cell, with the atoms held. Those are the states that were stable in r²SCAN or might become so, and the hybrid hasn't tested any other charge. The valence-band top is the perfect cell's highest level, moved by r²SCAN's step from its k-point to the true top, and the gap of 1.1 eV is HSE06's by our DFT code. These values leave out spin–orbit coupling, which narrows the ground state's gap by 0.25 eV.", "The defect is neutral at every Fermi level, with no level found in the gap. No positive state was found to be stable in the gap. No negative state was found to be stable in the gap.", "Counting from the valence-band top, the study from r²SCAN+rVV10's energies, in the same gap, has no level in the gap.", "At a charge of 0, it has 4 Te at 2.82 Å, where Hg had 4 Te at 2.83 Å."]}, "run_times": {"this_property": ["Our DFT code, r²SCAN single point, 2 runs (8 atoms): 8 s (32 k-points) and 12 s (128 k-points) on 4 vCPUs (AMD EPYC).", "Our DFT code, r²SCAN single point with band energies, 3 runs (8 atoms): from 11 s (100 k-points, bands at 3 k-points) to 29 s (100 k-points, bands at 63 k-points) on 4 vCPUs (AMD EPYC), summing to 52 s.", "Our DFT code, HSE06 single point (8 atoms, 50 k-points): 45 s on 16 vCPUs (AMD EPYC).", "Our DFT code, r²SCAN DFPT Γ-point phonons, permittivity and Born charges with their ground state (8 atoms, 128 k-points, further k-points of its own for the field's response): 83 s on 16 vCPUs (AMD EPYC).", "pydefect, finite-size charge corrections, 14 runs: 2 to 3 s each on 4 vCPUs, summing to 31 s.", "Its runs, timed or not, include those on the perfect crystal, and the semilocal search for the defect's structures."]}}